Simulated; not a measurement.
{"series": "CH3* → CH2* + H* on NbSi₂(10-12)", "what_changes": "the layer that covers the face", "about": "These values are gathered from the members' own records, and the series may have further members that aren't given here. A pair of members is compared in the methods that have both. The methods disagree on it if two put it in opposite orders, each by more than any stated margin, and it's otherwise too close to tell if one is within that margin. Signs are counted likewise. A percentage is null where the mean size is within the margin. Agreement between methods doesn't show that they're right.", "quantities": [{"quantity": "the top above the reactants, in eV", "methods_and_checks": ["Plane-wave PAW DFT. rev-vdW-DF2 made the structures and vibrations, from starts that learned potentials proposed, and r²SCAN+rVV10, optB88-vdW and RPBE are single points on those structures. optB88-vdW is close kin to rev-vdW-DF2, so their agreement shows little. RPBE has no dispersion, so it binds large fragments too weakly, to the slab and to each other. A star marks what is adsorbed. Energies are electronic, with no zero-point energy unless they say so. PET-MAD ran with D3 dispersion. A covered cell keeps its whole layer, and no barrier to getting through that is counted. Against 15 barriers of small molecules on Ru, Rh, Ir and NiAl, derived from measurements (three are those of functionals that match molecular beams, one of them RPBE), the mean absolute error was 0.41 eV (46% of the mean size) in rev-vdW-DF2, 0.50 (55%) in r²SCAN+rVV10, 0.35 (39%) in optB88-vdW and 0.16 (18%) in RPBE. On average rev-vdW-DF2 put the 7 from the gas 0.56 eV (77%) too low, the 5 splittings on the surface 0.29 eV (31%) too low and the 3 recombinations 0.28 eV (22%) too high. In rev-vdW-DF2, 29 differences between them of over 0.2 eV (0.87 on average) were 58% off, and 86% had the right sign. So rev-vdW-DF2 missed our pass mark (0.2 eV and 25%, with differences under 50% off and 85% right in sign). RPBE met it. Trends between faces are barely tested. No measured case had a halogen, a precursor or a large ligand, or was on Mo or a silicide. That check is of clean faces. Among spectators only two values were checked, water's binding among O on Ru and CO's barrier to burning among O on Rh (with 0.44 of a layer, against the measured 0.5), and the mean absolute error was 0.18 eV (20% of the mean size) in rev-vdW-DF2, 0.33 (37%) in r²SCAN+rVV10, 0.18 (21%) in optB88-vdW and 0.27 (30%) in RPBE. These are too few for a pass."], "members": [{"member": "none", "rev-vdW-DF2": 0.91, "r²SCAN+rVV10": 0.94, "optB88-vdW": 0.94, "RPBE": 0.93}, {"member": "CH3*, 12 in the cell, or 7.8 a nm²", "note": "Its own record lists doubts. ", "rev-vdW-DF2": 0.61, "r²SCAN+rVV10": 0.66, "optB88-vdW": 0.68, "RPBE": 0.79}, {"member": "Si*, 18 in the cell, or 11.7 a nm²", "note": "Its own record lists doubts. ", "rev-vdW-DF2": 1.78, "r²SCAN+rVV10": 1.89, "optB88-vdW": 1.76, "RPBE": 1.82}], "agreement": {"margin": 0.05, "all methods but RPBE": {"on_each_member's_sign": {"agree": 3, "disagree": 0}, "on_each_pair's_order": {"agree": 3, "disagree": 0}}, "all methods": {"on_each_member's_sign": {"agree": 3, "disagree": 0}, "on_each_pair's_order": {"agree": 3, "disagree": 0}}, "r²SCAN+rVV10 against rev-vdW-DF2": {"on_each_member's_sign": {"agree": 3, "disagree": 0}, "on_each_pair's_order": {"agree": 3, "disagree": 0}, "mean_difference": 0.0633, "mean_absolute_difference_as_percent_of_the_mean_size": 5.8, "mean_absolute_difference_in_changes_between_members_as_percent_of_their_mean_size": 6.8}, "optB88-vdW against rev-vdW-DF2": {"on_each_member's_sign": {"agree": 3, "disagree": 0}, "on_each_pair's_order": {"agree": 3, "disagree": 0}, "mean_difference": 0.0267, "mean_absolute_difference_as_percent_of_the_mean_size": 3.6, "mean_absolute_difference_in_changes_between_members_as_percent_of_their_mean_size": 7.7}, "RPBE against rev-vdW-DF2": {"on_each_member's_sign": {"agree": 3, "disagree": 0}, "on_each_pair's_order": {"agree": 3, "disagree": 0}, "mean_difference": 0.08, "mean_absolute_difference_as_percent_of_the_mean_size": 7.3, "mean_absolute_difference_in_changes_between_members_as_percent_of_their_mean_size": 13.7}}}]}